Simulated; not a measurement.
{"formula": "Ru2AlGe", "space_group": "P4/mmm", "property": "orbital make-up of the electronic states", "method": {"name": "r²SCAN, with Löwdin's projections of the states", "program": "our DFT code", "known_error": "In our tests on 61 crystals, our DFT code and VASP agreed within 0.05 eV on a centre and 1 point on a share nine times in ten, but another choice of orbitals often changes a share by 10 to 60% of itself, and typically moves a centre by 0.1 eV, or by 0.3 for an early metal's d and 0.7 for a metal's p."}, "notes": ["Our DFT code projects the states on free atoms' orbitals, made orthogonal by Löwdin's method, and our own script averages over energy, so counts and shares are approximate.", "A shell's centre is the mean energy of the middle 80% of its filled states, over all its element's atoms, and its marks are the means around their 10% and 90% points. Its count includes its share of the bonds, so a formally empty shell has one too.", "Energies are from the Fermi level, and states are counted down to −12 eV, or −17 for Al 3p, Ge 4s and Ge 4p. A shell may have gaps between its marks, so its centre is a mean and needn't be a level. Weight in a distant band can pull a mark far out, and the centre too.", "Densities of states are of both spins, and are converged to about 5%, except beside narrow peaks and in dips. Those at the Fermi level are averaged over about 0.1 eV, so beside a steep edge they take in its tail.", "The rest of the states lies in shells that aren't named, such as most elements' outer s, or in no orbital, as between the atoms. Most metals' empty p shells aren't projected on, so their neighbours' counts and shares take in part of that weight."], "caution": "The crystal's structure or ground state is in some doubt; see the notes after the results.", "values": {"filled_shells": {"Ru 4d": {"electrons_per_atom": 7.6, "centre_eV": -2.35, "lower_mark_eV": -5.4, "upper_mark_eV": -0.6}, "Al 3p": {"electrons_per_atom": 2.0, "centre_eV": -3.98, "lower_mark_eV": -7.9, "upper_mark_eV": -1.1}, "Ge 4s": {"electrons_per_atom": 1.2, "centre_eV": -9.97, "lower_mark_eV": -11.8, "upper_mark_eV": -6.0}, "Ge 4p": {"electrons_per_atom": 2.5, "centre_eV": -4.63, "lower_mark_eV": -8.0, "upper_mark_eV": -1.6}}, "states_at_the_fermi_level_per_eV_per_atom": 0.48, "mean_states_per_eV_per_atom_in_ranges_from_the_fermi_level": {"−1.5 to 0 eV": 1.06, "−0.3 to 0 eV": 0.7, "0 to 0.3 eV": 0.28, "0 to 1.5 eV": 0.19}, "shares_at_the_fermi_level_percent": {"Ru 4d": 81, "Ge 4p": 5, "Al 3p": 5, "Ge 4s": 3, "the rest": 6}, "states_at_the_fermi_level_per_eV_per_atom_of_its_element": {"Ru 4d": 0.78, "Al 3p": 0.096, "Ge 4s": 0.05, "Ge 4p": 0.1}}, "structure": {"cell": {"a": 2.992, "c": 5.965}, "sites": [["Ru", "2g", 0, 0, 0.2565], ["Al", "1c", 0.5, 0.5, 0], ["Ge", "1d", 0.5, 0.5, 0.5]], "relaxed_in": "r²SCAN", "starting_structure": "a calculated one from the Open Quantum Materials Database"}, "ground_state": {"method": "r²SCAN", "program": "our DFT code", "energy_above_hull_meV_per_atom": 15, "magnetic_order": "none"}, "notes_on_the_results": {"notes": ["Within 1.5 eV of the Fermi level the density of states, per eV and atom and averaged over about 0.1 eV, is highest (1.50) at −1.10 eV. It stays above half of that from −1.58 to −0.23 eV, which reaches beyond those 1.5 eV. Within 1.5 eV of the Fermi level it is lowest (0.12) at +1.30 eV.", "The remaining notes are on the crystal's structure and ground state.", "Another structure of this formula, one from the Materials Project in space group Fm-3m, lies 5 meV per atom below the crystal."]}, "run_times": {"this_property": ["Our DFT code, r²SCAN single point with density of states (4 atoms, 864 k-points, 5,324-point k-mesh for the density of states): 33 s on 4 vCPUs (Intel Xeon)."]}}